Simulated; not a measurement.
{"step": "SiH4* → SiH3* + H*", "covered_by": "Cl*, 6 in the cell, or 5.7 a nm²", "face": "δ-Ni₂Si(100)", "about": "Part of a network of reactions for the thermal atomic layer deposition of Ni2Si on itself. The slab was cut from the crystal at rev-vdW-DF2's lattice (a = 5.016, b = 3.715, c = 7.040 Å), and is 6.9 Å thick, with its lowest 44% of atoms held and Ni outermost. In rev-vdW-DF2 it had the lowest surface energy, by only 1 to 3%, of 57 endings of 9 low-index faces that aren't polar, each in its smallest cell, at chemical potentials midway between those of the film's equilibria with its two neighbouring solids. In rev-vdW-DF2's tests of this slab with Cl, CO and an adatom, a finer k-mesh than the energies' moved an energy of adsorption by up to 0.007 eV (0.5%), a wider cell (where the site was the same) by 0.009 eV (0.7%), and more held layers by 0.07 eV (5.0%), where the percentages are of those energies' mean size. The film is taken to be this form of the crystal, though it may grow in another, or be amorphous.", "method": "Plane-wave PAW DFT in our DFT code. rev-vdW-DF2 made the structures and vibrations, from starts that learned potentials proposed, and r²SCAN+rVV10, optB88-vdW and RPBE are single points on those structures. optB88-vdW is close kin to rev-vdW-DF2, so their agreement shows little. RPBE has no dispersion, so it binds large fragments too weakly, to the slab and to each other. A star marks what is adsorbed. Energies are electronic, with no zero-point energy unless they say so. PET-MAD ran with D3 dispersion. The slab is Ni48Si24, with its lowest 32 atoms held, in a cell of 1.05 nm² by 22.5 Å, with a dipole correction. Its k-mesh is 2×2 shifted for structures and 3×3 for energies, which are extrapolated from a Gaussian smearing of 0.2 eV. Each energy had a search for lower electronic states. rev-vdW-DF2's also tested for a magnet, and the other methods have spin only where it found one. In a bond or a structure the slab's atoms are marked (s) and the layer's (l), and z is from the slab's highest atom under the layer alone. Atoms count as bonded within 1.22 times the sum of their covalent radii plus 0.1 Å, and hollows of different stacking aren't told apart. Wavenumbers are with the slab held still, so by the reduced mass the stretch of a bond to one of its atoms is too low, by up to about half where that atom is much the lighter. The layer is held still too, so the stretch of a heavy atom's bond to one of its light atoms can be several times too low. The layer's copies are spectators, and whatever the equation names is added to them. Every structure has that same count, which stay whole on the slab but are arranged anew, and its energy is taken against the layer alone, as its own search arranged it, which needn't be the lowest way. What is added can squeeze the spectators into the rest of a small cell, which can cost more than on a wide face at this coverage. Only a metal atom that is added, bare or in a complex, may bond to spectators, and not if one of its ligands is their like. Any other bond to one counts as another species, and so as another step. Whether such a layer would form, or last at a process's temperature, isn't tested here. Each reactant and product is at its lowest found, in a cell of its own with the whole layer. But SiH4* was sought by landing the free molecule, so a lower form may lie behind a barrier. A path may pass through such a form, and the values still count from the given one.", "the_layer_alone_in_rev-vdW-DF2": {"copies_by_their_bonds": {"Cl to 2 Ni": 4, "Cl to 1 Ni and 1 Si": 2}}, "search": "The learned potential PET-MAD began 18 scans and 40 guesses with the bonds half made, tried tops in 64 further arrangements of the spectators, and refined the lowest. DFT tried 3 of its lowest paths, and a lower one may exist. Moves between sites, of the spectators too, are taken to be faster than the step.", "known_errors": ["Against 15 barriers of small molecules on Ru, Rh, Ir and NiAl, derived from measurements (three are those of functionals that match molecular beams, one of them RPBE), the mean absolute error was 0.41 eV (46% of the mean size) in rev-vdW-DF2, 0.50 (55%) in r²SCAN+rVV10, 0.35 (39%) in optB88-vdW and 0.16 (18%) in RPBE. On average rev-vdW-DF2 put the 7 from the gas 0.56 eV (77%) too low, the 5 splittings on the surface 0.29 eV (31%) too low and the 3 recombinations 0.28 eV (22%) too high. In rev-vdW-DF2, 29 differences between them of over 0.2 eV (0.87 on average) were 58% off, and 86% had the right sign. So rev-vdW-DF2 missed our pass mark (0.2 eV and 25%, with differences under 50% off and 85% right in sign). RPBE met it. Trends between faces are barely tested. No measured case had a halogen, a precursor or a large ligand, or was on Mo or a silicide.", "That check is of clean faces. Among spectators only two values were checked, water's binding among O on Ru and CO's barrier to burning among O on Rh (with 0.44 of a layer, against the measured 0.5), and the mean absolute error was 0.18 eV (20% of the mean size) in rev-vdW-DF2, 0.33 (37%) in r²SCAN+rVV10, 0.18 (21%) in optB88-vdW and 0.27 (30%) in RPBE. These are too few for a pass.", "A lower arrangement may exist. A fragment that is no step's reactant has seldom had such a start.", "Of 161 random states and tops on covered faces, a search twice as long from another seed found one lower by over 0.1 eV for 29 (18%), by 1.12 eV at most, and only a higher one for 25. It found one for 1 of the 2 that had none.", "In 14 random cases with no spin in the narrower cells, VASP's r²SCAN+rVV10 gave the saddles' heights over their two ends within 0.008 eV of this program's on average (1.0% of their mean size), and 0.04 eV at worst."], "outcome": "The top is a saddle that was converged on DFT's forces, with a negative curvature along its mode. DFT relaxations from its two sides gave the structures before and after it. Those could stop at 0.05 eV/Å, so either may be a shelf and no true minimum.", "top_above_the_reactants_eV": {"covered": {"rev-vdW-DF2": 0.37, "r²SCAN+rVV10": 0.35, "optB88-vdW": 0.43, "RPBE": 0.47, "range": "0.12 eV, 30% of their mean size (0.08 eV without RPBE)"}, "clean": {"rev-vdW-DF2": 0.1, "r²SCAN+rVV10": 0.15, "optB88-vdW": 0.09, "RPBE": 0.02}}, "top_above_the_free_molecule_eV": {"covered": {"rev-vdW-DF2": -1.05, "r²SCAN+rVV10": -1.39, "optB88-vdW": -0.89, "RPBE": -0.16, "range": "1.23 eV, 141% of their mean size (0.50 eV without RPBE)", "signs": "agree"}, "clean": {"rev-vdW-DF2": -1.6, "r²SCAN+rVV10": -1.86, "optB88-vdW": -1.46, "RPBE": -1.08}}, "top_above_the_products_eV": {"covered": {"rev-vdW-DF2": 0.53, "r²SCAN+rVV10": 0.55, "optB88-vdW": 0.55, "RPBE": 0.56, "range": "0.03 eV, 5% of their mean size (0.02 eV without RPBE)"}, "clean": {"rev-vdW-DF2": 0.55, "r²SCAN+rVV10": 0.67, "optB88-vdW": 0.39, "RPBE": 0.4}}, "reaction_energy_eV": {"covered": {"rev-vdW-DF2": -0.16, "r²SCAN+rVV10": -0.2, "optB88-vdW": -0.12, "RPBE": -0.09, "range": "0.11 eV, 77% of their mean size (0.08 eV without RPBE)", "signs": "agree"}, "clean": {"rev-vdW-DF2": -0.44, "r²SCAN+rVV10": -0.53, "optB88-vdW": -0.3, "RPBE": -0.38}}, "rise_of_the_top_from_the_clean_face_eV": {"rev-vdW-DF2": 0.54, "r²SCAN+rVV10": 0.47, "optB88-vdW": 0.57, "RPBE": 0.92, "range": "0.45 eV, 72% of their mean size (0.10 eV without RPBE)", "signs": "agree"}, "entrance": "PET-MAD pressed the molecule through the layer onto the slab and lifted it off in several ways, and DFT relaxed only the highest point of the lowest one or two, with the height of its centre held and springs that keep its bonds from stretching far, which can raise it. A point whose layer then moved by over 0.8 Å is passed over, so the easiest way in may be lower. It lay 3.3 Å from the slab, and at -0.21 eV against the free molecule in rev-vdW-DF2. So no clear barrier over the gas was seen, but the potential may hide one further in.", "rates": {"about": "By transition-state theory, at kT/h over the highest in free energy of the top and the two sides, with no tunnelling, diffusion or count of equivalent paths. Where two fragments meet, a constant is per site, and is to be multiplied by both coverages. The adsorbate's atoms vibrate harmonically on a rigid slab, with imaginary modes and those under 50 cm⁻¹ raised to that, which understates the entropy of what is loosely bound. They leave out the layer's own vibrations and the entropy of its arrangements.", "°C": [200, 300, 400], "forward": {"rev-vdW-DF2_zero_point_change_to_the_top_eV": -0.06, "rev-vdW-DF2_prefactor_over_the_top_at_300_°C_per_s": "7.3e+12", "log10_rate_constant_per_s": {"rev-vdW-DF2": [9.4, 10.1, 10.5], "r²SCAN+rVV10": [9.6, 10.3, 10.7], "optB88-vdW": [8.8, 9.6, 10.1], "RPBE": [8.4, 9.2, 9.8], "range": [1.2, 1.1, 0.9], "range_without_RPBE": [0.8, 0.7, 0.6]}}, "backward": {"rev-vdW-DF2_zero_point_change_to_the_top_eV": -0.02, "rev-vdW-DF2_prefactor_over_the_top_at_300_°C_per_s": "7.8e+12", "log10_rate_constant_per_s": {"rev-vdW-DF2": [7.4, 8.4, 9.1], "r²SCAN+rVV10": [7.2, 8.3, 9.0], "optB88-vdW": [7.3, 8.3, 9.0], "RPBE": [7.1, 8.2, 8.9], "range": [0.3, 0.2, 0.2], "range_without_RPBE": [0.2, 0.1, 0.1]}}, "from_the_gas": {"about": "Of an ideal gas that is trapped at every collision, and then either leaves or takes this step, on 15 sites a nm². It assumes a free way to where the path begins, which may be a ready hole in the layer, so the real chance may be orders of magnitude lower.", "collisions_per_site_and_s_at_10_Pa": [14000.0, 13000.0, 12000.0], "log10_chance_per_collision_if_the_way_in_is_free": {"rev-vdW-DF2": [0.0, 0.0, 0.0], "r²SCAN+rVV10": [0.0, 0.0, 0.0], "optB88-vdW": [0.0, 0.0, 0.0], "RPBE": [-1.4, -1.6, -1.8], "range": [1.4, 1.6, 1.8], "range_without_RPBE": [0.0, 0.0, 0.0]}}}, "in_rev-vdW-DF2": {"apart": {"SiH4*": "Si to 2 Ni; H to 1 Ni (×2)", "H*": "H to 2 Ni", "SiH3*": "Si to 2 Ni; H to 1 Ni"}, "along_the_path": {"before": {"eV_against_the_top_on_the_structures_mesh": -0.36, "parting_Si1–H3_Å": 1.67, "bonded": "Si to 2 Ni; H to 1 Ni (×2)"}, "top": {"eV_against_the_top_on_the_structures_mesh": 0.0, "parting_Si1–H3_Å": 2.64, "bonded": "Si to 2 Ni; H to 1 Ni and 1 Si; H to 1 Ni"}, "after": {"eV_against_the_top_on_the_structures_mesh": -0.02, "parting_Si1–H3_Å": 2.8, "bonded": "Si to 2 Ni; H to 2 Ni; H to 1 Ni"}}, "at_the_top": {"bonds_to_the_slab_Å": {"Si1–Ni(s)": [2.28, 2.33], "H3–Ni(s)": [1.53], "H3–Si(s)": [1.89], "H5–Ni(s)": [1.61]}, "own_bonds_Å": {"Si1–H2": 1.49, "Si1–H4": 1.49, "Si1–H5": 1.67}, "bader_charge_e": 0.03, "bader_charges_e": {"Si1": 1.98, "H2": -0.62, "H3": -0.22, "H4": -0.62, "H5": -0.49}, "work_function_eV": {"the_layer_alone": 5.86, "with_it": 5.58}, "wavenumbers_cm-1": "315i 143 174 301 314 476 556 611 681 905 1213 1530 1730 2166 2187", "to_the_nearest_spectators_Å": ["H2–Cl(l) 2.75", "H3–Cl(l) 2.75", "H4–Cl(l) 2.78"], "structure_Å": "Si1 0.00 0.00 1.47; H2 1.15 -0.58 2.22; H3 0.47 2.07 -0.10; H4 -0.65 1.07 2.28; H5 -1.13 -1.22 1.50; Ni(s) 0.55 0.67 -0.69; Ni(s) -1.14 -1.17 -0.12; Si(s) 2.23 2.29 -0.73; Cl(l) 2.92 -2.55 1.49; Cl(l) 2.65 2.69 1.45; Cl(l) -2.68 2.77 1.47"}}, "run_times": ["a search for a fragment's layers with the learned potential PET-MAD (86 atoms): 2,637 s on 16 vCPUs (AMD EPYC).", "anneals by molecular dynamics, and relaxations with a learned potential, and not DFT (78 atoms): 63 s on one shared H100.", "relaxations with a learned potential, and not DFT (78 atoms): 1 s on one shared H100.", "rev-vdW-DF2 relaxation of a slab in our DFT code, 4 runs (78 atoms): 54 to 76 s each on 16 vCPUs (AMD EPYC).", "rev-vdW-DF2 single point on a slab in our DFT code, with a search for lower electronic states, 3 runs (78 to 83 atoms): 32 to 285 s each on 16 vCPUs (AMD EPYC, Intel Xeon).", "a search for a fragment's poses with the learned potential PET-MAD (77 atoms): 276 s on 16 vCPUs (AMD EPYC).", "a search for a step's saddles with the learned potential PET-MAD, 2 runs (77 to 83 atoms): 528 to 847 s each on 16 vCPUs (AMD EPYC).", "a search for a fragment's poses among spectators with the learned potential PET-MAD (83 atoms): 571 s on 16 vCPUs (Intel Xeon).", "rev-vdW-DF2 search for a saddle and its ends in our DFT code, with the learned potential PET-MAD choosing the steps (83 atoms): 1,372 s on 16 vCPUs (Intel Xeon).", "r²SCAN+rVV10 single point on a slab in our DFT code, with a search for lower electronic states, 2 runs (78 to 83 atoms): 183 to 199 s each on 16 vCPUs (AMD EPYC, Intel Xeon).", "optB88-vdW single point on a slab in our DFT code, with a search for lower electronic states, 2 runs (78 to 83 atoms): 41 to 47 s each on 16 vCPUs (AMD EPYC).", "RPBE single point on a slab in our DFT code, with a search for lower electronic states, 2 runs (78 to 83 atoms): 54 to 55 s each on 16 vCPUs (AMD EPYC, Intel Xeon).", "rev-vdW-DF2 force constants of an adsorbate by finite differences in our DFT code (83 atoms): 438 s on 16 vCPUs (Intel Xeon)."]}